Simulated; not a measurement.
{"material": "NiP₃ on β-Ga₂O₃(100)", "family": "contacts to zinc oxide and gallium oxide", "design": {"semiconductor": "beta-Ga2O3", "face": "(100)", "contact": "NiP3"}, "name": "NiP₃ on β-Ga₂O₃(100)", "semiconductor": "beta-Ga2O3", "semiconductor_face": "(100)", "contact": "NiP3", "contact_structure": "relaxed from COD 1526484", "contact_space_group": "Im-3", "spin": "none, so any magnetic order is left out", "terminating_element": null, "segregated_element": null, "method": "Periodic cells of alternating semiconductor and contact, each with two interfaces and its own orientation of the contact, which takes the strain. The learned potential PET-MAD chose each cell's endings and arrangement. The DFT code then relaxed all but the semiconductor's middle in r²SCAN (PAW, 480 eV). A barrier joins r²SCAN's Fermi level to the bulk's HSE06 band edges through the electrostatic potential in that middle. It and the interface energy are means of the cell's two interfaces. The interface energy is against the bulk semiconductor and the strained contact, whose strain energy is the learned potential's, at the chemical potentials given, which are in the middle of any range that is left free, and against the pure element for any added atoms. That with no reservoir has each cell at the potentials that favour it least, of those that the two crystals allow. A relaxation has settled once its forces are under 0.12 eV/Å and the next step promises under 0.03 eV, or once they are under 0.35 eV/Å and two steps have gained under 0.03 eV.", "check_against_measurements": {"summary": "This method failed its comparison with measurements on such contacts. Against published electron barriers of 28 contacts on ZnO and β-Ga₂O₃, it was 0.57 eV off (root mean square), and 0.28 eV too low on average. The difference between two contacts was 0.75 eV off, which is worse than the 0.25 eV of predicting none, as it makes barriers vary with the metal far more than measured ones do. Compounds and interface energies are unchecked. That comparison came before the search was made to favour stoichiometric faces, and a rerun of most of its cases was still worse than predicting none. The calculated gaps of ZnO and β-Ga₂O₃ are only 2.50 and 4.19 eV, against a measured 3.35 (as quoted in Allen's thesis, University of Canterbury, 2008) and 4.88 (as quoted by Mock et al., Physical Review B 96, 245205, 2017), so hole barriers are probably too low. So these values are this method's, and aren't known to be a real contact's.", "properties": {}}, "notes": ["every interface is clean and at 0 K; the search lets the outer 3 to 4 Å of each crystal mix, which for a reactive metal can take up most or all of the contact, as that may be only 11 Å thick", "the search is short and can miss the lowest arrangement, and the barriers have no image lowering or band bending", "the k-mesh is shifted to leave out the zone's centre, so states at a band's very edge aren't sampled; a negative barrier means that the Fermi level lies in the band, and its size is rough", "in choosing the cells, any more or less O than a stoichiometric face has was priced at whichever end of the semiconductor's range of chemical potentials favours it least"], "caution": "Some of these results are doubtful; see the notes after them.", "electron_barrier_eV": 1.24, "hole_barrier_eV": 2.94, "hse06_band_gap_eV": 4.19, "interface_energy_J_per_m2": 1.68, "interface_energy_with_no_reservoir_J_per_m2": 1.74, "values_are": "means over the cells", "cells_without_a_result": 0, "barrier_standard_error_eV": 0.21, "barrier_standard_error_is": "from these cells' scatter", "chemical_potentials_against_the_elements_eV": {"Ga": -2.61, "O": -1.74, "Ni": -0.67, "P": -0.22}, "cells": [{"contact_face": "(211)", "contact_strains_percent": [1.7, -6.7], "area_angstrom2": 70.6, "formula": "Ga64Ni14O96P39", "electron_barrier_eV": 1.11, "hole_barrier_eV": 3.08, "interface_energy_J_per_m2": 1.52, "k_mesh": [4, 4, 1], "largest_force_eV_per_angstrom": 0.092, "relaxation_settled": true, "thickest_mixed_layer_angstrom": 0.0, "contact_atoms": 53, "contact_atoms_over_3.6_angstrom_from_the_semiconductors": 40, "structure_from_the_learned_potential": {"lattice_angstrom": [[-3.038, 5.808, 0.0], [-9.115, -5.808, 0.0], [2.789, 2.728, 36.363]], "species": ["P", "P", "P", "P", "Ni", "Ni", "P", "P", "P", "P", "P", "P", "Ni", "Ni", "P", "O", "O", "O", "O", "O", "O", "Ga", "O", "Ga", "O", "Ga", "Ga", "Ga", "Ga", "Ga", "Ga", "O", "O", "O", "O", "O", "O", "O", "O", "Ga", "Ga", "Ga", "Ga", "Ga", "Ga", "Ga", "Ga", "O", "O", "O", "O", "O", "O", "O", "O", "O", "O", "O", "O", "O", "O", "O", "O", "Ga", "Ga", "Ga", "Ga", "Ga", "Ga", "Ga", "Ga", "O", "O", "O", "O", "O", "O", "O", "O", "Ga", "Ga", "Ga", "Ga", "Ga", "Ga", "Ga", "Ga", "O", "O", "O", "O", "O", "O", "O", "O", "O", "O", "O", "O", "O", "O", "O", "O", "Ga", "Ga", "Ga", "Ga", "Ga", "Ga", "Ga", "Ga", "O", "O", "O", "O", "O", "O", "O", "O", "Ga", "Ga", "Ga", "Ga", "Ga", "Ga", "Ga", "Ga", "O", "O", "O", "O", "O", "O", "O", "O", "O", "O", "O", "O", "O", "O", "O", "O", "Ga", "Ga", "Ga", "Ga", "Ga", "Ga", "Ga", "Ga", "O", "O", "O", "O", "O", "O", "O", "O", "Ga", "Ga", "Ga", "Ga", "Ga", "Ga", "O", "Ga", "O", "Ga", "O", "O", "O", "O", "O", "O", "P", "Ni", "Ni", "P", "P", "P", "P", "P", "P", "Ni", "P", "P", "Ni", "P", "P", "P", "P", "P", "Ni", "Ni", "P", "P", "P", "P", "P", "P", "Ni", "Ni", "P", "P", "P", "P", "P", "P", "Ni", "Ni", "P", "P"], "cartesian_positions_angstrom": [[-2.047, 3.466, -15.712], [-4.139, -2.632, -15.35], [-4.605, 0.7, -14.913], [-10.544, -0.376, -14.878], [-5.753, -1.234, -15.032], [-1.11, 1.671, -14.933], [-3.985, 3.719, -14.605], [-6.991, -3.07, -14.678], [-7.302, 0.08, -14.383], [-0.27, -0.086, -13.771], [-8.944, -2.784, -13.679], [-6.81, 2.07, -13.498], [-9.07, -0.569, -13.342], [-4.622, 2.097, -13.251], [-9.01, 1.754, -13.001], [-4.504, 1.66, -11.172], [-1.558, 1.691, -10.998], [-10.632, -1.563, -11.014], [-4.544, -1.602, -11.02], [-4.553, 4.188, -10.965], [-7.618, -1.559, -11.007], [-9.133, -2.876, -10.787], [-7.678, -4.145, -10.86], [-6.095, -2.87, -10.8], [-7.504, 1.644, -10.81], [-6.082, 2.968, -10.715], [-3.01, 2.973, -10.716], [-4.541, 0.034, -10.132], [-1.521, 0.056, -10.09], [-10.651, 0.026, -10.02], [-7.575, -0.004, -9.979], [-3.048, 0.072, -9.056], [-6.008, 0.052, -9.02], [-0.032, 0.013, -9.006], [-9.125, 0.037, -8.992], [-9.139, -2.873, -8.86], [-6.081, -2.869, -8.878], [-6.048, 2.927, -8.831], [-3.044, 2.902, -8.836], [-7.603, -2.874, -7.843], [-4.564, -2.871, -7.834], [-10.632, -2.865, -7.799], [-4.55, 2.949, -7.777], [-3.043, -0.05, -7.062], [-6.062, -0.059, -7.051], [-3.043, 5.762, -7.044], [-9.114, -0.056, -7.041], [-7.586, -1.253, -6.994], [-4.547, -1.262, -6.97], [-10.642, -1.252, -6.952], [-4.563, 4.564, -6.948], [-7.601, -4.463, -6.887], [-7.592, 1.342, -6.892], [-1.524, 1.34, -6.879], [-4.548, 1.339, -6.871], [-9.112, -5.647, -5.05], [-9.112, 0.157, -5.056], [-6.079, 0.155, -5.057], [-3.039, 0.158, -5.052], [-9.115, -3.038, -4.931], [-6.076, -3.038, -4.931], [-6.076, 2.77, -4.931], [-3.038, 2.77, -4.931], [-7.596, -4.247, -4.864], [-7.596, 1.561, -4.864], [-4.557, 1.561, -4.864], [-1.519, 1.561, -4.864], [-3.038, 4.38, -4.054], [-9.115, -1.428, -4.054], [-6.076, -1.428, -4.054], [-3.038, -1.428, -4.054], [-10.634, -1.385, -3.02], [-7.596, -1.385, -3.02], [-4.557, -1.385, -3.02], [-4.557, 4.423, -3.02], [-7.596, -4.382, -2.931], [-7.596, 1.426, -2.931], [-4.557, 1.426, -2.931], [-1.519, 1.426, -2.931], [-9.115, 1.469, -1.897], [-6.076, 1.469, -1.897], [-3.038, 1.469, -1.897], [-9.115, -4.339, -1.897], [-10.634, -1.52, -1.087], [-7.596, -1.52, -1.087], [-4.557, -1.52, -1.087], [-4.557, 4.288, -1.087], [-9.115, -2.729, -1.02], [-6.076, -2.729, -1.02], [-6.076, 3.079, -1.02], [-3.038, 3.079, -1.02], [-9.115, -0.118, -0.913], [-6.076, -0.118, -0.913], [-3.038, -0.118, -0.913], [-3.038, 5.69, -0.913], [-10.634, -1.303, 0.913], [-7.596, -1.303, 0.913], [-4.557, -1.303, 0.913], [-4.557, 4.504, 0.913], [-7.596, -4.5, 1.02], [-7.596, 1.308, 1.02], [-4.557, 1.308, 1.02], [-1.519, 1.308, 1.02], [-9.115, 0.099, 1.087], [-6.076, 0.099, 1.087], [-3.038, 0.099, 1.087], [-9.115, -5.709, 1.087], [-10.634, -2.89, 1.897], [-7.596, -2.89, 1.897], [-4.557, -2.89, 1.897], [-4.557, 2.918, 1.897], [-9.115, -2.847, 2.931], [-6.076, -2.847, 2.931], [-6.076, 2.961, 2.931], [-3.038, 2.961, 2.931], [-9.115, -0.036, 3.02], [-6.076, -0.036, 3.02], [-3.038, -0.036, 3.02], [-3.038, 5.772, 3.02], [-7.596, 0.006, 4.054], [-4.557, 0.006, 4.054], [-1.519, 0.006, 4.054], [-10.634, 0.006, 4.054], [-9.115, -2.982, 4.864], [-6.076, -2.982, 4.864], [-6.076, 2.826, 4.864], [-3.038, 2.826, 4.864], [-7.596, -4.192, 4.931], [-7.596, 1.616, 4.931], [-4.557, 1.616, 4.931], [-1.519, 1.616, 4.931], [-7.594, -1.581, 5.052], [-4.56, -1.578, 5.052], [-4.559, 4.23, 5.052], [-10.631, -1.576, 5.053], [-3.043, 3.048, 6.875], [-6.092, 3.042, 6.876], [-9.109, -2.762, 6.88], [-6.063, -2.766, 6.886], [-3.05, -0.167, 6.965], [-6.075, -0.17, 6.964], [-3.047, 5.641, 6.971], [-9.098, -0.161, 6.973], [-10.632, -1.355, 7.036], [-4.57, 4.443, 7.044], [-7.589, -1.374, 7.048], [-4.56, -1.372, 7.062], [-3.032, 1.452, 7.81], [-6.099, 1.443, 7.808], [-9.108, -4.357, 7.823], [-9.096, 1.45, 7.836], [-4.574, 1.472, 8.822], [-1.519, 1.451, 8.854], [-7.583, -4.352, 8.849], [-7.583, 1.49, 8.902], [-10.634, -1.478, 8.979], [-4.602, 4.326, 9.004], [-7.564, -1.448, 9.009], [-4.551, -1.488, 9.054], [-3.051, 4.374, 9.993], [-9.108, -1.466, 10.005], [-3.039, -1.438, 10.095], [-6.076, -1.471, 10.096], [-4.541, 1.429, 10.696], [-1.501, 1.448, 10.777], [-3.091, 2.735, 10.855], [-7.598, -4.372, 10.766], [-9.056, -3.093, 10.878], [-7.641, 1.387, 10.825], [-9.112, -5.665, 10.977], [-6.064, 0.201, 10.978], [-9.154, 0.123, 10.981], [-3.049, 0.186, 11.0], [-6.072, -3.105, 11.004], [-6.039, 2.77, 11.149], [-1.615, 2.473, 13.111], [-5.913, 2.79, 13.178], [-10.672, -1.071, 13.558], [-3.796, 2.216, 13.623], [-7.733, 1.708, 13.572], [-7.814, -4.661, 13.798], [-7.369, -1.718, 13.949], [-3.303, 4.131, 14.63], [-9.757, -4.37, 14.802], [-6.339, -3.446, 15.093], [-6.854, 0.207, 14.945], [-9.255, -1.418, 15.096], [-1.84, -0.377, 15.241], [-5.99, 3.537, 15.157], [-3.503, 0.997, 15.455], [-8.703, 0.502, 16.088], [-4.909, -2.138, 16.162], [-2.761, 2.909, 16.438], [-5.216, 0.079, 16.577], [-9.712, -2.94, 16.684], [-7.563, -2.873, 16.873], [-5.438, 2.27, 17.011], [-1.775, -0.567, 17.405], [-6.872, -0.909, 17.776], [-7.364, 2.531, 18.049], [-1.024, 1.308, 18.261], [-8.482, 0.466, 18.328], [-3.921, 3.424, 18.276], [-3.788, -0.266, 18.3], [-9.576, -1.549, 18.548], [-7.049, -3.943, 18.769], [-3.038, 1.622, 19.162], [-2.39, 4.567, 19.539], [-6.348, -1.995, 19.635], [-8.71, -4.842, 19.962], [-4.21, -1.874, 19.864], [-5.09, 3.941, 20.123], [-8.969, -2.646, 20.446]]}, "structure_relaxed_in_r2scan": {"lattice_angstrom": [[-3.038, 5.808, 0.0], [-9.115, -5.808, 0.0], [2.717, 2.746, 36.358]], "species": ["P", "P", "P", "P", "Ni", "Ni", "P", "P", "P", "P", "P", "P", "Ni", "Ni", "P", "O", "O", "O", "O", "O", "O", "Ga", "O", "Ga", "O", "Ga", "Ga", "Ga", "Ga", "Ga", "Ga", "O", "O", "O", "O", "O", "O", "O", "O", "Ga", "Ga", "Ga", "Ga", "Ga", "Ga", "Ga", "Ga", "O", "O", "O", "O", "O", "O", "O", "O", "O", "O", "O", "O", "O", "O", "O", "O", "Ga", "Ga", "Ga", "Ga", "Ga", "Ga", "Ga", "Ga", "O", "O", "O", "O", "O", "O", "O", "O", "Ga", "Ga", "Ga", "Ga", "Ga", "Ga", "Ga", "Ga", "O", "O", "O", "O", "O", "O", "O", "O", "O", "O", "O", "O", "O", "O", "O", "O", "Ga", "Ga", "Ga", "Ga", "Ga", "Ga", "Ga", "Ga", "O", "O", "O", "O", "O", "O", "O", "O", "Ga", "Ga", "Ga", "Ga", "Ga", "Ga", "Ga", "Ga", "O", "O", "O", "O", "O", "O", "O", "O", "O", "O", "O", "O", "O", "O", "O", "O", "Ga", "Ga", "Ga", "Ga", "Ga", "Ga", "Ga", "Ga", "O", "O", "O", "O", "O", "O", "O", "O", "Ga", "Ga", "Ga", "Ga", "Ga", "Ga", "O", "Ga", "O", "Ga", "O", "O", "O", "O", "O", "O", "P", "Ni", "Ni", "P", "P", "P", "P", "P", "P", "Ni", "P", "P", "Ni", "P", "P", "P", "P", "P", "Ni", "Ni", "P", "P", "P", "P", "P", "P", "Ni", "Ni", "P", "P", "P", "P", "P", "P", "Ni", "Ni", "P", "P"], "cartesian_positions_angstrom": [[-2.019, 3.424, -15.712], [-4.086, -2.602, -15.331], [-4.57, 0.665, -14.948], [-10.474, -0.434, -14.885], [-5.721, -1.227, -15.079], [-1.079, 1.638, -14.952], [-3.951, 3.716, -14.614], [-6.994, -3.048, -14.725], [-7.213, 0.109, -14.342], [-0.223, -0.111, -13.788], [-8.97, -2.759, -13.702], [-6.759, 2.124, -13.478], [-9.007, -0.556, -13.361], [-4.572, 2.067, -13.299], [-8.981, 1.828, -13.033], [-4.503, 1.664, -11.139], [-1.566, 1.687, -10.966], [-10.646, -1.577, -10.969], [-4.548, -1.595, -10.983], [-4.559, 4.193, -10.929], [-7.629, -1.563, -10.973], [-9.141, -2.882, -10.781], [-7.68, -4.146, -10.849], [-6.102, -2.866, -10.811], [-7.51, 1.648, -10.799], [-6.086, 2.972, -10.717], [-3.019, 2.972, -10.697], [-4.546, 0.045, -10.114], [-1.528, 0.055, -10.071], [-10.657, 0.027, -10.012], [-7.582, 0.002, -9.976], [-3.053, 0.069, -9.026], [-6.019, 0.055, -9.001], [-0.036, 0.021, -8.984], [-9.13, 0.04, -8.976], [-9.142, -2.879, -8.848], [-6.084, -2.871, -8.878], [-6.051, 2.924, -8.823], [-3.051, 2.904, -8.813], [-7.603, -2.872, -7.85], [-4.569, -2.87, -7.842], [-10.634, -2.862, -7.796], [-4.559, 2.951, -7.77], [-3.047, -0.051, -7.056], [-6.067, -0.06, -7.049], [-3.046, 5.762, -7.039], [-9.116, -0.054, -7.039], [-7.59, -1.255, -6.981], [-4.552, -1.265, -6.957], [-10.644, -1.251, -6.937], [-4.567, 4.564, -6.928], [-7.602, -4.459, -6.874], [-7.596, 1.344, -6.879], [-1.526, 1.342, -6.863], [-4.554, 1.338, -6.857], [-9.113, -5.642, -5.034], [-9.113, 0.162, -5.041], [-6.082, 0.159, -5.043], [-3.042, 0.163, -5.036], [-9.115, -3.038, -4.931], [-6.076, -3.038, -4.931], [-6.076, 2.77, -4.931], [-3.038, 2.77, -4.931], [-7.596, -4.247, -4.864], [-7.596, 1.561, -4.864], [-4.557, 1.561, -4.864], [-1.519, 1.561, -4.864], [-3.038, 4.38, -4.054], [-9.115, -1.428, -4.054], [-6.076, -1.428, -4.054], [-3.038, -1.428, -4.054], [-10.634, -1.385, -3.02], [-7.596, -1.385, -3.02], [-4.557, -1.385, -3.02], [-4.557, 4.423, -3.02], [-7.596, -4.382, -2.931], [-7.596, 1.426, -2.931], [-4.557, 1.426, -2.931], [-1.519, 1.426, -2.931], [-9.115, 1.469, -1.897], [-6.076, 1.469, -1.897], [-3.038, 1.469, -1.897], [-9.115, -4.339, -1.897], [-10.634, -1.52, -1.087], [-7.596, -1.52, -1.087], [-4.557, -1.52, -1.087], [-4.557, 4.288, -1.087], [-9.115, -2.729, -1.02], [-6.076, -2.729, -1.02], [-6.076, 3.079, -1.02], [-3.038, 3.079, -1.02], [-9.115, -0.118, -0.913], [-6.076, -0.118, -0.913], [-3.038, -0.118, -0.913], [-3.038, 5.69, -0.913], [-10.634, -1.303, 0.913], [-7.596, -1.303, 0.913], [-4.557, -1.303, 0.913], [-4.557, 4.504, 0.913], [-7.596, -4.5, 1.02], [-7.596, 1.308, 1.02], [-4.557, 1.308, 1.02], [-1.519, 1.308, 1.02], [-9.115, 0.099, 1.087], [-6.076, 0.099, 1.087], [-3.038, 0.099, 1.087], [-9.115, -5.709, 1.087], [-10.634, -2.89, 1.897], [-7.596, -2.89, 1.897], [-4.557, -2.89, 1.897], [-4.557, 2.918, 1.897], [-9.115, -2.847, 2.931], [-6.076, -2.847, 2.931], [-6.076, 2.961, 2.931], [-3.038, 2.961, 2.931], [-9.115, -0.036, 3.02], [-6.076, -0.036, 3.02], [-3.038, -0.036, 3.02], [-3.038, 5.772, 3.02], [-7.596, 0.006, 4.054], [-4.557, 0.006, 4.054], [-1.519, 0.006, 4.054], [-10.634, 0.006, 4.054], [-9.115, -2.982, 4.864], [-6.076, -2.982, 4.864], [-6.076, 2.826, 4.864], [-3.038, 2.826, 4.864], [-7.596, -4.192, 4.931], [-7.596, 1.616, 4.931], [-4.557, 1.616, 4.931], [-1.519, 1.616, 4.931], [-7.591, -1.585, 5.038], [-4.556, -1.582, 5.037], [-4.557, 4.226, 5.038], [-10.63, -1.58, 5.039], [-3.038, 3.049, 6.864], [-6.085, 3.045, 6.864], [-9.107, -2.759, 6.867], [-6.061, -2.762, 6.873], [-3.043, -0.158, 6.955], [-6.069, -0.164, 6.951], [-3.04, 5.647, 6.958], [-9.093, -0.155, 6.959], [-10.625, -1.353, 7.034], [-4.562, 4.446, 7.038], [-7.583, -1.37, 7.045], [-4.553, -1.368, 7.055], [-3.027, 1.454, 7.82], [-6.09, 1.445, 7.811], [-9.111, -4.355, 7.826], [-9.089, 1.452, 7.836], [-4.567, 1.485, 8.823], [-1.515, 1.464, 8.856], [-7.581, -4.335, 8.831], [-7.576, 1.5, 8.891], [-10.622, -1.472, 8.964], [-4.588, 4.336, 8.982], [-7.559, -1.44, 8.992], [-4.544, -1.474, 9.026], [-3.041, 4.381, 9.984], [-9.098, -1.456, 10.006], [-3.03, -1.428, 10.072], [-6.065, -1.455, 10.079], [-4.529, 1.44, 10.708], [-1.488, 1.455, 10.79], [-3.085, 2.753, 10.856], [-7.588, -4.356, 10.746], [-9.049, -3.079, 10.877], [-7.632, 1.403, 10.822], [-9.099, -5.645, 10.929], [-6.049, 0.218, 10.946], [-9.144, 0.149, 10.941], [-3.038, 0.192, 10.967], [-6.066, -3.091, 10.971], [-6.033, 2.801, 11.135], [-1.63, 2.357, 13.148], [-5.936, 2.855, 13.172], [-10.732, -1.154, 13.562], [-3.847, 2.043, 13.573], [-7.694, 1.702, 13.553], [-7.789, -4.784, 13.825], [-7.352, -1.746, 13.967], [-3.417, 4.029, 14.503], [-9.753, -4.468, 14.84], [-6.354, -3.477, 15.086], [-6.86, 0.182, 14.936], [-9.282, -1.405, 15.058], [-1.886, -0.454, 15.236], [-6.031, 3.502, 15.175], [-3.544, 0.895, 15.416], [-8.698, 0.485, 16.075], [-4.946, -2.153, 16.161], [-2.816, 2.864, 16.387], [-5.26, 0.032, 16.57], [-9.751, -2.974, 16.642], [-7.594, -2.916, 16.849], [-5.497, 2.225, 17.007], [-1.78, -0.573, 17.395], [-6.919, -0.941, 17.777], [-7.401, 2.529, 18.063], [-1.068, 1.317, 18.255], [-8.514, 0.436, 18.319], [-3.952, 3.409, 18.247], [-3.809, -0.326, 18.273], [-9.595, -1.581, 18.504], [-7.065, -3.974, 18.745], [-3.105, 1.594, 19.122], [-2.412, 4.565, 19.51], [-6.371, -2.004, 19.633], [-8.735, -4.839, 19.942], [-4.223, -1.872, 19.869], [-5.097, 3.959, 20.114], [-9.008, -2.666, 20.428]]}}, {"contact_face": "(211)", "contact_strains_percent": [1.7, -6.7], "area_angstrom2": 70.6, "formula": "Ga64Ni14O96P39", "electron_barrier_eV": 1.64, "hole_barrier_eV": 2.54, "interface_energy_J_per_m2": 1.76, "rough_electron_barriers_at_the_semiconductors_upper_and_lower_faces_from_the_field_in_its_middle_eV": [1.39, 1.9], "k_mesh": [4, 4, 1], "largest_force_eV_per_angstrom": 0.072, "relaxation_settled": true, "thickest_mixed_layer_angstrom": 0.0, "contact_atoms": 53, "contact_atoms_over_3.6_angstrom_from_the_semiconductors": 43, "structure_from_the_learned_potential": {"lattice_angstrom": [[3.038, 5.808, 0.0], [-9.115, 5.808, 0.0], [3.087, -1.252, 37.976]], "species": ["P", "P", "P", "Ni", "Ni", "P", "P", "P", "P", "P", "Ni", "P", "Ni", "P", "P", "P", "O", "O", "O", "O", "O", "O", "O", "O", "Ga", "Ga", "Ga", "Ga", "Ga", "Ga", "Ga", "Ga", "O", "O", "O", "O", "O", "O", "O", "O", "Ga", "Ga", "Ga", "Ga", "Ga", "Ga", "Ga", "Ga", "O", "O", "O", "O", "O", "O", "O", "O", "O", "O", "O", "O", "O", "O", "O", "O", "Ga", "Ga", "Ga", "Ga", "Ga", "Ga", "Ga", "Ga", "O", "O", "O", "O", "O", "O", "O", "O", "Ga", "Ga", "Ga", "Ga", "Ga", "Ga", "Ga", "Ga", "O", "O", "O", "O", "O", "O", "O", "O", "O", "O", "O", "O", "O", "O", "O", "O", "Ga", "Ga", "Ga", "Ga", "Ga", "Ga", "Ga", "Ga", "O", "O", "O", "O", "O", "O", "O", "O", "Ga", "Ga", "Ga", "Ga", "Ga", "Ga", "Ga", "Ga", "O", "O", "O", "O", "O", "O", "O", "O", "O", "O", "O", "O", "O", "O", "O", "O", "Ga", "Ga", "Ga", "Ga", "Ga", "Ga", "Ga", "Ga", "O", "O", "O", "O", "O", "O", "O", "O", "Ga", "Ga", "Ga", "Ga", "Ga", "Ga", "Ga", "O", "Ga", "O", "O", "O", "O", "O", "O", "O", "P", "P", "P", "P", "Ni", "P", "P", "P", "Ni", "P", "P", "Ni", "Ni", "P", "P", "P", "Ni", "Ni", "P", "P", "P", "P", "P", "P", "Ni", "Ni", "P", "P", "P", "P", "P", "P", "P", "Ni", "Ni", "P", "P"], "cartesian_positions_angstrom": [[-2.732, 4.717, -18.161], [-5.066, 9.888, -16.174], [-7.666, 7.722, -16.096], [-1.219, 4.632, -16.006], [-5.416, 7.731, -16.154], [1.19, 6.782, -15.205], [-3.227, 7.825, -15.626], [-5.497, 5.62, -15.596], [-1.222, 2.929, -14.486], [-2.391, 5.96, -14.672], [0.286, 1.242, -14.412], [-7.302, 5.099, -14.395], [-4.1, 4.513, -14.342], [-0.422, 6.535, -13.656], [-2.87, 9.16, -13.841], [-3.076, 2.923, -13.289], [-7.59, 7.483, -11.009], [-4.582, 7.498, -10.98], [-1.56, 7.476, -10.979], [-1.455, 1.657, -10.982], [-1.464, 4.218, -10.944], [1.532, 4.19, -10.96], [-4.602, 4.234, -10.932], [-4.582, 10.022, -10.973], [-3.026, 2.958, -10.806], [-3.06, 8.754, -10.747], [0.018, 2.935, -10.692], [-6.079, 8.747, -10.685], [-1.513, 5.856, -10.06], [1.532, 5.84, -10.075], [-4.569, 5.871, -10.056], [-7.597, 5.854, -10.079], [0.015, 5.87, -9.019], [-3.04, 5.869, -9.018], [-6.092, 5.888, -9.009], [0.009, 0.046, -9.013], [-3.033, 2.908, -8.878], [-3.051, 8.724, -8.837], [0.013, 2.904, -8.806], [-6.08, 8.723, -8.798], [-4.55, 2.943, -7.84], [-1.532, 2.942, -7.818], [-4.549, 8.754, -7.786], [1.52, 2.948, -7.766], [-3.038, 5.759, -7.063], [-0.003, 5.766, -7.061], [-6.074, 5.754, -7.057], [-6.075, 11.571, -7.058], [-4.554, 4.553, -6.972], [-1.521, 4.558, -6.968], [-4.555, 10.368, -6.939], [1.519, 4.568, -6.939], [-1.515, 7.159, -6.878], [-1.523, 1.348, -6.869], [-4.555, 7.148, -6.864], [-7.596, 7.148, -6.854], [-3.035, 5.965, -5.049], [-0.005, 5.968, -5.046], [-6.071, 5.966, -5.044], [-0.002, 0.16, -5.043], [-3.038, 8.578, -4.931], [-3.038, 2.77, -4.931], [-6.076, 8.578, -4.931], [0.0, 2.77, -4.931], [-1.519, 7.369, -4.864], [-1.519, 1.561, -4.864], [-4.557, 7.369, -4.864], [-7.596, 7.369, -4.864], [-3.038, 4.38, -4.054], [0.0, 4.38, -4.054], [-6.076, 4.38, -4.054], [-6.076, 10.188, -4.054], [-1.519, 4.423, -3.02], [1.519, 4.423, -3.02], [-4.557, 4.423, -3.02], [-4.557, 10.231, -3.02], [-1.519, 7.234, -2.931], [-1.519, 1.426, -2.931], [-4.557, 7.234, -2.931], [-7.596, 7.234, -2.931], [0.0, 7.276, -1.897], [0.0, 1.469, -1.897], [-3.038, 7.276, -1.897], [-6.076, 7.276, -1.897], [-1.519, 4.288, -1.087], [1.519, 4.288, -1.087], [-4.557, 4.288, -1.087], [-4.557, 10.096, -1.087], [0.0, 3.079, -1.02], [-6.076, 8.886, -1.02], [-3.038, 3.079, -1.02], [-3.038, 8.886, -1.02], [0.0, 5.69, -0.913], [-6.076, 11.498, -0.913], [-3.038, 5.69, -0.913], [-6.076, 5.69, -0.913], [-1.519, 4.504, 0.913], [1.519, 4.504, 0.913], [-4.557, 4.504, 0.913], [-4.557, 10.312, 0.913], [-1.519, 7.116, 1.02], [-1.519, 1.308, 1.02], [-4.557, 7.116, 1.02], [-7.596, 7.116, 1.02], [0.0, 5.907, 1.087], [0.0, 0.099, 1.087], [-3.038, 5.907, 1.087], [-6.076, 5.907, 1.087], [-1.519, 2.918, 1.897], [1.519, 2.918, 1.897], [-4.557, 2.918, 1.897], [-4.557, 8.726, 1.897], [0.0, 2.961, 2.931], [-6.076, 8.769, 2.931], [-3.038, 2.961, 2.931], [-3.038, 8.769, 2.931], [0.0, 5.772, 3.02], [-6.076, 11.58, 3.02], [-3.038, 5.772, 3.02], [-6.076, 5.772, 3.02], [1.519, 5.814, 4.054], [-7.596, 5.814, 4.054], [-1.519, 5.814, 4.054], [-4.557, 5.814, 4.054], [0.0, 2.826, 4.864], [-6.076, 8.634, 4.864], [-3.038, 2.826, 4.864], [-3.038, 8.634, 4.864], [-7.596, 7.424, 4.931], [-4.557, 7.424, 4.931], [-1.519, 1.616, 4.931], [-1.519, 7.424, 4.931], [1.522, 4.226, 5.046], [-4.555, 10.036, 5.048], [-1.522, 4.228, 5.046], [-4.561, 4.228, 5.049], [0.002, 3.041, 6.863], [-3.034, 3.046, 6.862], [-6.076, 8.843, 6.874], [-3.046, 8.846, 6.873], [0.003, 5.626, 6.94], [-6.077, 11.433, 6.953], [-3.045, 5.632, 6.966], [-6.078, 5.632, 6.97], [-1.52, 4.436, 7.058], [1.52, 4.425, 7.062], [-4.563, 4.431, 7.063], [-4.559, 10.236, 7.065], [0.007, 7.244, 7.772], [0.006, 1.437, 7.785], [-3.053, 7.247, 7.813], [-6.066, 7.248, 7.82], [-1.508, 7.285, 8.798], [-1.517, 1.467, 8.805], [-7.601, 7.28, 8.822], [-4.558, 7.282, 8.865], [-1.509, 4.318, 9.015], [-4.561, 4.319, 9.024], [1.513, 4.332, 9.026], [-4.566, 10.127, 9.031], [-3.031, 4.33, 10.062], [-0.001, 4.343, 10.088], [-6.08, 4.333, 10.079], [-6.086, 10.152, 10.085], [-1.501, 7.256, 10.68], [-1.52, 1.447, 10.696], [-7.612, 7.25, 10.713], [-3.007, 5.988, 10.91], [-4.554, 7.263, 10.793], [-6.105, 5.972, 10.972], [0.005, 5.996, 10.966], [-0.009, 0.186, 10.968], [-3.032, 2.7, 10.982], [-0.012, 2.704, 10.991], [-6.105, 8.513, 10.987], [-3.004, 8.518, 11.009], [-4.577, 6.851, 13.496], [-3.099, 5.211, 13.837], [-6.902, 9.976, 13.834], [-4.799, 9.961, 14.004], [-6.479, 5.882, 14.194], [-7.786, 7.937, 14.232], [-4.05, 8.216, 15.117], [-4.868, 4.612, 15.032], [-1.883, 8.285, 15.53], [-2.61, 2.479, 15.452], [-2.118, 6.086, 15.682], [-5.928, 11.228, 15.546], [0.13, 2.138, 16.232], [-7.088, 6.879, 16.051], [1.268, 6.372, 16.275], [-4.047, 5.719, 16.816], [-0.484, 5.055, 16.816], [-5.148, 7.684, 17.125], [-6.064, 9.779, 17.193], [-2.003, 3.534, 17.325], [-1.54, 8.482, 17.703], [0.907, 3.592, 17.634], [-1.335, 1.599, 18.233], [-0.773, 6.539, 18.53], [-3.651, 4.449, 18.697], [-8.324, 7.268, 18.694], [-3.508, 8.056, 18.544], [-6.22, 7.134, 19.04], [-5.657, 10.929, 19.014], [-7.298, 3.736, 19.999], [-2.664, 6.265, 19.623], [-5.218, 5.41, 19.919], [1.769, 5.0, 20.468], [-3.284, 10.365, 21.593], [0.669, 6.924, 20.254], [-3.142, 3.159, 20.576], [-5.705, 8.172, 20.913]]}, "structure_relaxed_in_r2scan": {"lattice_angstrom": [[3.038, 5.808, 0.0], [-9.115, 5.808, 0.0], [3.067, -1.294, 37.999]], "species": ["P", "P", "P", "Ni", "Ni", "P", "P", "P", "P", "P", "Ni", "P", "Ni", "P", "P", "P", "O", "O", "O", "O", "O", "O", "O", "O", "Ga", "Ga", "Ga", "Ga", "Ga", "Ga", "Ga", "Ga", "O", "O", "O", "O", "O", "O", "O", "O", "Ga", "Ga", "Ga", "Ga", "Ga", "Ga", "Ga", "Ga", "O", "O", "O", "O", "O", "O", "O", "O", "O", "O", "O", "O", "O", "O", "O", "O", "Ga", "Ga", "Ga", "Ga", "Ga", "Ga", "Ga", "Ga", "O", "O", "O", "O", "O", "O", "O", "O", "Ga", "Ga", "Ga", "Ga", "Ga", "Ga", "Ga", "Ga", "O", "O", "O", "O", "O", "O", "O", "O", "O", "O", "O", "O", "O", "O", "O", "O", "Ga", "Ga", "Ga", "Ga", "Ga", "Ga", "Ga", "Ga", "O", "O", "O", "O", "O", "O", "O", "O", "Ga", "Ga", "Ga", "Ga", "Ga", "Ga", "Ga", "Ga", "O", "O", "O", "O", "O", "O", "O", "O", "O", "O", "O", "O", "O", "O", "O", "O", "Ga", "Ga", "Ga", "Ga", "Ga", "Ga", "Ga", "Ga", "O", "O", "O", "O", "O", "O", "O", "O", "Ga", "Ga", "Ga", "Ga", "Ga", "Ga", "Ga", "O", "Ga", "O", "O", "O", "O", "O", "O", "O", "P", "P", "P", "P", "Ni", "P", "P", "P", "Ni", "P", "P", "Ni", "Ni", "P", "P", "P", "Ni", "Ni", "P", "P", "P", "P", "P", "P", "Ni", "Ni", "P", "P", "P", "P", "P", "P", "P", "Ni", "Ni", "P", "P"], "cartesian_positions_angstrom": [[-2.735, 4.681, -18.171], [-5.079, 9.922, -16.169], [-7.668, 7.72, -16.128], [-1.284, 4.64, -15.994], [-5.414, 7.767, -16.219], [1.239, 6.812, -15.242], [-3.218, 7.836, -15.686], [-5.468, 5.648, -15.625], [-1.211, 2.932, -14.461], [-2.403, 6.008, -14.661], [0.32, 1.217, -14.449], [-7.268, 5.099, -14.395], [-4.038, 4.487, -14.432], [-0.41, 6.515, -13.739], [-2.797, 9.158, -13.903], [-3.09, 2.908, -13.293], [-7.59, 7.48, -10.994], [-4.587, 7.492, -10.967], [-1.568, 7.472, -10.949], [-1.458, 1.657, -10.958], [-1.469, 4.212, -10.924], [1.531, 4.191, -10.943], [-4.612, 4.224, -10.916], [-4.58, 10.016, -10.958], [-3.034, 2.95, -10.808], [-3.061, 8.745, -10.723], [0.015, 2.936, -10.684], [-6.082, 8.745, -10.684], [-1.519, 5.849, -10.049], [1.53, 5.84, -10.064], [-4.574, 5.863, -10.054], [-7.6, 5.85, -10.072], [0.012, 5.866, -9.006], [-3.049, 5.864, -9.006], [-6.096, 5.882, -8.997], [0.008, 0.043, -8.999], [-3.037, 2.911, -8.876], [-3.057, 8.725, -8.82], [0.014, 2.906, -8.797], [-6.082, 8.725, -8.794], [-4.55, 2.944, -7.84], [-1.536, 2.944, -7.824], [-4.557, 8.756, -7.779], [1.52, 2.95, -7.764], [-3.04, 5.759, -7.058], [-0.004, 5.766, -7.056], [-6.076, 5.754, -7.051], [-6.077, 11.574, -7.05], [-4.557, 4.552, -6.964], [-1.524, 4.559, -6.965], [-4.56, 10.369, -6.928], [1.518, 4.569, -6.93], [-1.516, 7.157, -6.873], [-1.524, 1.349, -6.865], [-4.559, 7.146, -6.857], [-7.596, 7.147, -6.849], [-3.036, 5.969, -5.039], [-0.006, 5.972, -5.036], [-6.072, 5.97, -5.033], [-0.004, 0.166, -5.03], [-3.038, 8.578, -4.931], [-3.038, 2.77, -4.931], [-6.076, 8.578, -4.931], [0.0, 2.77, -4.931], [-1.519, 7.369, -4.864], [-1.519, 1.561, -4.864], [-4.557, 7.369, -4.864], [-7.596, 7.369, -4.864], [-3.038, 4.38, -4.054], [0.0, 4.38, -4.054], [-6.076, 4.38, -4.054], [-6.076, 10.188, -4.054], [-1.519, 4.423, -3.02], [1.519, 4.423, -3.02], [-4.557, 4.423, -3.02], [-4.557, 10.231, -3.02], [-1.519, 7.234, -2.931], [-1.519, 1.426, -2.931], [-4.557, 7.234, -2.931], [-7.596, 7.234, -2.931], [0.0, 7.276, -1.897], [0.0, 1.469, -1.897], [-3.038, 7.276, -1.897], [-6.076, 7.276, -1.897], [-1.519, 4.288, -1.087], [1.519, 4.288, -1.087], [-4.557, 4.288, -1.087], [-4.557, 10.096, -1.087], [0.0, 3.079, -1.02], [-6.076, 8.886, -1.02], [-3.038, 3.079, -1.02], [-3.038, 8.886, -1.02], [0.0, 5.69, -0.913], [-6.076, 11.498, -0.913], [-3.038, 5.69, -0.913], [-6.076, 5.69, -0.913], [-1.519, 4.504, 0.913], [1.519, 4.504, 0.913], [-4.557, 4.504, 0.913], [-4.557, 10.312, 0.913], [-1.519, 7.116, 1.02], [-1.519, 1.308, 1.02], [-4.557, 7.116, 1.02], [-7.596, 7.116, 1.02], [0.0, 5.907, 1.087], [0.0, 0.099, 1.087], [-3.038, 5.907, 1.087], [-6.076, 5.907, 1.087], [-1.519, 2.918, 1.897], [1.519, 2.918, 1.897], [-4.557, 2.918, 1.897], [-4.557, 8.726, 1.897], [0.0, 2.961, 2.931], [-6.076, 8.769, 2.931], [-3.038, 2.961, 2.931], [-3.038, 8.769, 2.931], [0.0, 5.772, 3.02], [-6.076, 11.58, 3.02], [-3.038, 5.772, 3.02], [-6.076, 5.772, 3.02], [1.519, 5.814, 4.054], [-7.596, 5.814, 4.054], [-1.519, 5.814, 4.054], [-4.557, 5.814, 4.054], [0.0, 2.826, 4.864], [-6.076, 8.634, 4.864], [-3.038, 2.826, 4.864], [-3.038, 8.634, 4.864], [-7.596, 7.424, 4.931], [-4.557, 7.424, 4.931], [-1.519, 1.616, 4.931], [-1.519, 7.424, 4.931], [1.522, 4.222, 5.039], [-4.557, 10.032, 5.042], [-1.522, 4.225, 5.04], [-4.561, 4.225, 5.043], [-0.0, 3.043, 6.862], [-3.038, 3.049, 6.86], [-6.078, 8.848, 6.872], [-3.047, 8.85, 6.871], [0.002, 5.627, 6.939], [-6.079, 11.434, 6.952], [-3.046, 5.633, 6.964], [-6.08, 5.635, 6.968], [-1.521, 4.436, 7.051], [1.518, 4.426, 7.056], [-4.564, 4.433, 7.056], [-4.56, 10.238, 7.059], [0.003, 7.245, 7.772], [-0.002, 1.438, 7.787], [-3.057, 7.248, 7.813], [-6.074, 7.25, 7.82], [-1.512, 7.286, 8.793], [-1.524, 1.469, 8.806], [-7.607, 7.28, 8.819], [-4.564, 7.286, 8.857], [-1.511, 4.324, 9.004], [-4.564, 4.325, 9.011], [1.51, 4.338, 9.016], [-4.568, 10.138, 9.021], [-3.035, 4.337, 10.049], [-0.004, 4.348, 10.08], [-6.082, 4.344, 10.07], [-6.088, 10.159, 10.077], [-1.51, 7.264, 10.675], [-1.526, 1.451, 10.698], [-7.615, 7.258, 10.711], [-3.016, 5.995, 10.893], [-4.56, 7.269, 10.778], [-6.106, 5.984, 10.958], [-0.006, 6.001, 10.95], [-0.013, 0.19, 10.963], [-3.038, 2.709, 10.965], [-0.016, 2.707, 10.97], [-6.104, 8.517, 10.965], [-3.012, 8.52, 10.977], [-4.492, 6.872, 13.532], [-2.96, 5.276, 13.853], [-6.878, 10.012, 13.875], [-4.758, 10.008, 13.996], [-6.386, 5.92, 14.162], [-7.744, 7.982, 14.249], [-4.021, 8.287, 15.15], [-4.766, 4.63, 14.969], [-1.848, 8.321, 15.542], [-2.622, 2.508, 15.469], [-2.047, 6.139, 15.721], [-5.903, 11.222, 15.584], [0.19, 2.085, 16.249], [-7.03, 6.872, 16.019], [1.283, 6.406, 16.286], [-4.001, 5.726, 16.817], [-0.452, 5.078, 16.872], [-5.158, 7.667, 17.146], [-6.068, 9.744, 17.194], [-1.972, 3.557, 17.358], [-1.595, 8.496, 17.709], [0.901, 3.567, 17.656], [-1.32, 1.601, 18.243], [-0.804, 6.544, 18.541], [-3.644, 4.433, 18.678], [-8.337, 7.206, 18.715], [-3.542, 8.024, 18.574], [-6.225, 7.058, 19.03], [-5.714, 10.884, 19.049], [-7.397, 3.662, 20.062], [-2.661, 6.24, 19.613], [-5.216, 5.359, 19.904], [1.708, 4.97, 20.5], [-3.305, 10.35, 21.565], [0.652, 6.916, 20.216], [-3.169, 3.159, 20.573], [-5.825, 8.08, 20.943]]}}, {"contact_face": "(211)", "contact_strains_percent": [1.7, -6.7], "area_angstrom2": 70.6, "formula": "Ga64Ni16O96P49", "electron_barrier_eV": 0.97, "hole_barrier_eV": 3.21, "interface_energy_J_per_m2": 1.77, "rough_electron_barriers_at_the_semiconductors_upper_and_lower_faces_from_the_field_in_its_middle_eV": [0.66, 1.28], "k_mesh": [4, 4, 1], "largest_force_eV_per_angstrom": 0.187, "relaxation_settled": true, "thickest_mixed_layer_angstrom": 0.0, "contact_atoms": 65, "contact_atoms_over_3.6_angstrom_from_the_semiconductors": 55, "structure_from_the_learned_potential": {"lattice_angstrom": [[3.038, 5.808, 0.0], [-9.115, 5.808, 0.0], [4.3, 0.789, 39.54]], "species": ["P", "P", "P", "P", "Ni", "Ni", "P", "P", "P", "Ni", "P", "P", "Ni", "P", "P", "P", "P", "P", "O", "O", "O", "O", "O", "O", "O", "O", "Ga", "Ga", "Ga", "Ga", "Ga", "Ga", "Ga", "Ga", "O", "O", "O", "O", "O", "O", "O", "O", "Ga", "Ga", "Ga", "Ga", "Ga", "Ga", "Ga", "Ga", "O", "O", "O", "O", "O", "O", "O", "O", "O", "O", "O", "O", "O", "O", "O", "O", "Ga", "Ga", "Ga", "Ga", "Ga", "Ga", "Ga", "Ga", "O", "O", "O", "O", "O", "O", "O", "O", "Ga", "Ga", "Ga", "Ga", "Ga", "Ga", "Ga", "Ga", "O", "O", "O", "O", "O", "O", "O", "O", "O", "O", "O", "O", "O", "O", "O", "O", "Ga", "Ga", "Ga", "Ga", "Ga", "Ga", "Ga", "Ga", "O", "O", "O", "O", "O", "O", "O", "O", "Ga", "Ga", "Ga", "Ga", "Ga", "Ga", "Ga", "Ga", "O", "O", "O", "O", "O", "O", "O", "O", "O", "O", "O", "O", "O", "O", "O", "O", "Ga", "Ga", "Ga", "Ga", "Ga", "Ga", "Ga", "Ga", "O", "O", "O", "O", "O", "O", "O", "O", "Ga", "Ga", "Ga", "Ga", "Ga", "Ga", "Ga", "O", "O", "O", "O", "Ga", "O", "O", "O", "O", "P", "P", "P", "P", "Ni", "P", "P", "P", "Ni", "P", "P", "Ni", "Ni", "P", "P", "P", "P", "P", "Ni", "Ni", "P", "P", "P", "P", "P", "P", "Ni", "Ni", "P", "P", "P", "P", "P", "P", "P", "Ni", "Ni", "P", "P", "P", "P", "P", "P", "Ni", "Ni", "P", "P"], "cartesian_positions_angstrom": [[-4.355, 9.887, -16.998], [-0.904, 2.968, -16.487], [1.685, 3.897, -16.353], [-5.416, 4.278, -15.976], [-1.245, 8.175, -15.892], [-5.841, 11.101, -15.813], [-0.308, 6.146, -15.561], [-7.176, 6.654, -15.282], [-4.591, 7.894, -15.076], [-5.208, 5.917, -14.598], [1.685, 6.425, -14.577], [1.296, 2.852, -14.448], [-0.959, 2.848, -14.332], [-2.756, 8.66, -14.212], [-5.741, 9.505, -14.056], [-3.11, 3.017, -14.054], [-1.16, 5.076, -13.823], [-3.356, 5.109, -13.794], [-4.564, 7.495, -11.02], [-7.594, 7.506, -11.025], [-1.529, 7.488, -10.992], [-1.51, 1.686, -10.992], [1.515, 4.204, -10.981], [-4.571, 4.204, -10.946], [-4.554, 10.029, -10.964], [-1.53, 4.196, -10.94], [-3.049, 2.928, -10.717], [-3.047, 8.753, -10.718], [-6.07, 8.768, -10.719], [-0.0, 2.943, -10.695], [-4.561, 5.866, -10.083], [-1.521, 5.858, -10.075], [1.521, 5.854, -10.085], [-7.592, 5.874, -10.085], [-3.043, 5.873, -9.028], [0.002, 5.864, -9.028], [0.004, 0.064, -9.035], [-6.078, 5.884, -9.029], [-3.043, 2.911, -8.82], [-3.04, 8.722, -8.822], [-6.075, 8.734, -8.823], [0.003, 2.919, -8.809], [-4.56, 2.939, -7.793], [-1.523, 2.964, -7.796], [-4.557, 8.774, -7.797], [1.525, 2.946, -7.788], [-3.054, 5.764, -7.062], [0.012, 5.769, -7.062], [-6.068, 5.771, -7.064], [-6.084, 11.583, -7.067], [-1.518, 4.586, -6.961], [-4.564, 4.552, -6.958], [-4.559, 10.394, -6.959], [1.526, 4.558, -6.954], [-1.518, 1.367, -6.869], [-1.524, 7.135, -6.869], [-4.557, 7.176, -6.869], [-7.594, 7.148, -6.865], [-3.034, 5.966, -5.049], [-0.004, 5.966, -5.049], [-6.081, 5.965, -5.048], [0.006, 0.156, -5.052], [-3.038, 8.578, -4.931], [-3.038, 2.77, -4.931], [-6.076, 8.578, -4.931], [0.0, 2.77, -4.931], [-1.519, 7.369, -4.864], [-1.519, 1.561, -4.864], [-4.557, 7.369, -4.864], [-7.596, 7.369, -4.864], [-3.038, 4.38, -4.054], [0.0, 4.38, -4.054], [-6.076, 4.38, -4.054], [-6.076, 10.188, -4.054], [-1.519, 4.423, -3.02], [1.519, 4.423, -3.02], [-4.557, 4.423, -3.02], [-4.557, 10.231, -3.02], [-1.519, 7.234, -2.931], [-1.519, 1.426, -2.931], [-4.557, 7.234, -2.931], [-7.596, 7.234, -2.931], [0.0, 7.276, -1.897], [0.0, 1.469, -1.897], [-3.038, 7.276, -1.897], [-6.076, 7.276, -1.897], [-1.519, 4.288, -1.087], [1.519, 4.288, -1.087], [-4.557, 4.288, -1.087], [-4.557, 10.096, -1.087], [0.0, 3.079, -1.02], [-6.076, 8.886, -1.02], [-3.038, 3.079, -1.02], [-3.038, 8.886, -1.02], [0.0, 5.69, -0.913], [-6.076, 11.498, -0.913], [-3.038, 5.69, -0.913], [-6.076, 5.69, -0.913], [-1.519, 4.504, 0.913], [1.519, 4.504, 0.913], [-4.557, 4.504, 0.913], [-4.557, 10.312, 0.913], [-1.519, 7.116, 1.02], [-1.519, 1.308, 1.02], [-4.557, 7.116, 1.02], [-7.596, 7.116, 1.02], [0.0, 5.907, 1.087], [0.0, 0.099, 1.087], [-3.038, 5.907, 1.087], [-6.076, 5.907, 1.087], [-1.519, 2.918, 1.897], [1.519, 2.918, 1.897], [-4.557, 2.918, 1.897], [-4.557, 8.726, 1.897], [0.0, 2.961, 2.931], [-6.076, 8.769, 2.931], [-3.038, 2.961, 2.931], [-3.038, 8.769, 2.931], [0.0, 5.772, 3.02], [-6.076, 11.58, 3.02], [-3.038, 5.772, 3.02], [-6.076, 5.772, 3.02], [1.519, 5.814, 4.054], [-7.596, 5.814, 4.054], [-1.519, 5.814, 4.054], [-4.557, 5.814, 4.054], [0.0, 2.826, 4.864], [-6.076, 8.634, 4.864], [-3.038, 2.826, 4.864], [-3.038, 8.634, 4.864], [-7.596, 7.424, 4.931], [-4.557, 7.424, 4.931], [-1.519, 1.616, 4.931], [-1.519, 7.424, 4.931], [1.512, 4.236, 5.074], [-4.568, 10.04, 5.06], [-1.514, 4.228, 5.062], [-4.545, 4.225, 5.048], [-3.024, 8.859, 6.859], [-6.073, 8.87, 6.885], [-3.039, 3.048, 6.886], [-0.018, 3.052, 6.911], [-6.077, 5.663, 6.952], [-3.034, 5.636, 6.973], [-0.003, 5.635, 7.024], [-6.088, 11.474, 7.02], [-4.567, 4.455, 7.031], [-4.557, 10.274, 7.04], [-1.525, 4.433, 7.044], [1.522, 4.441, 7.062], [-3.027, 7.272, 7.77], [-6.087, 7.268, 7.818], [0.024, 7.266, 7.837], [0.023, 1.471, 7.896], [-4.535, 7.265, 8.816], [-1.519, 7.316, 8.846], [-7.558, 7.312, 8.917], [-1.527, 1.51, 8.92], [-4.516, 10.079, 8.98], [-4.557, 4.292, 8.998], [1.519, 4.352, 9.037], [-1.558, 4.366, 9.035], [-6.034, 10.087, 10.012], [-3.076, 4.482, 10.023], [-0.021, 4.344, 10.047], [-6.072, 4.345, 10.064], [-4.565, 7.282, 10.704], [-1.624, 7.216, 10.719], [-1.362, 1.264, 10.814], [-0.038, 6.059, 10.881], [-0.022, 2.728, 10.915], [-5.998, 8.533, 11.013], [-9.037, 5.874, 10.946], [-7.54, 7.237, 10.877], [-3.061, 8.518, 10.976], [-5.992, 5.971, 10.959], [-3.069, 6.012, 11.034], [-3.223, 2.985, 11.226], [-3.503, 2.509, 12.83], [-1.505, 1.747, 13.316], [-7.71, 7.467, 13.331], [-5.773, 7.972, 14.213], [-0.04, 3.125, 14.174], [-3.606, 4.244, 14.187], [-7.245, 5.478, 14.275], [1.47, 4.373, 15.073], [-4.891, 5.95, 14.436], [-1.502, 4.506, 14.994], [0.965, 6.51, 15.185], [-5.523, 9.763, 15.437], [-1.211, 6.62, 15.658], [-3.384, 6.706, 15.791], [-4.006, 2.992, 15.999], [-6.482, 6.678, 15.87], [-4.094, 8.66, 16.68], [-1.95, 3.352, 16.907], [-5.46, 4.1, 17.329], [-1.105, 1.219, 17.203], [-5.837, 10.954, 17.288], [-3.95, 5.587, 17.691], [-1.388, 6.436, 17.919], [-6.881, 5.38, 18.445], [-4.687, 7.515, 18.566], [-2.107, 8.35, 18.864], [-6.781, 7.533, 18.995], [-2.302, 4.635, 18.877], [0.523, 6.695, 18.902], [0.145, 1.781, 18.977], [-6.555, 9.761, 19.098], [0.994, 4.792, 17.235], [-3.203, 2.831, 19.829], [-0.624, 3.62, 19.987], [-4.539, 10.066, 20.249], [1.018, 5.051, 20.401], [-3.55, 8.007, 20.483], [-2.506, 5.99, 20.709], [-0.408, 0.645, 20.891], [-6.93, 7.388, 21.209], [-0.496, 6.261, 21.618], [-1.146, 2.502, 21.878], [1.458, 3.503, 22.046], [-3.307, 2.704, 22.066], [-7.866, 5.569, 22.079], [-4.986, 7.633, 22.173], [-2.416, 8.557, 22.328]]}, "structure_relaxed_in_r2scan": {"lattice_angstrom": [[3.038, 5.808, 0.0], [-9.115, 5.808, 0.0], [4.532, 0.96, 39.57]], "species": ["P", "P", "P", "P", "Ni", "Ni", "P", "P", "P", "Ni", "P", "P", "Ni", "P", "P", "P", "P", "P", "O", "O", "O", "O", "O", "O", "O", "O", "Ga", "Ga", "Ga", "Ga", "Ga", "Ga", "Ga", "Ga", "O", "O", "O", "O", "O", "O", "O", "O", "Ga", "Ga", "Ga", "Ga", "Ga", "Ga", "Ga", "Ga", "O", "O", "O", "O", "O", "O", "O", "O", "O", "O", "O", "O", "O", "O", "O", "O", "Ga", "Ga", "Ga", "Ga", "Ga", "Ga", "Ga", "Ga", "O", "O", "O", "O", "O", "O", "O", "O", "Ga", "Ga", "Ga", "Ga", "Ga", "Ga", "Ga", "Ga", "O", "O", "O", "O", "O", "O", "O", "O", "O", "O", "O", "O", "O", "O", "O", "O", "Ga", "Ga", "Ga", "Ga", "Ga", "Ga", "Ga", "Ga", "O", "O", "O", "O", "O", "O", "O", "O", "Ga", "Ga", "Ga", "Ga", "Ga", "Ga", "Ga", "Ga", "O", "O", "O", "O", "O", "O", "O", "O", "O", "O", "O", "O", "O", "O", "O", "O", "Ga", "Ga", "Ga", "Ga", "Ga", "Ga", "Ga", "Ga", "O", "O", "O", "O", "O", "O", "O", "O", "Ga", "Ga", "Ga", "Ga", "Ga", "Ga", "Ga", "O", "O", "O", "O", "Ga", "O", "O", "O", "O", "P", "P", "P", "P", "Ni", "P", "P", "P", "Ni", "P", "P", "Ni", "Ni", "P", "P", "P", "P", "P", "Ni", "Ni", "P", "P", "P", "P", "P", "P", "Ni", "Ni", "P", "P", "P", "P", "P", "P", "P", "Ni", "Ni", "P", "P", "P", "P", "P", "P", "Ni", "Ni", "P", "P"], "cartesian_positions_angstrom": [[-4.444, 9.808, -16.943], [-0.939, 2.981, -16.494], [1.666, 3.91, -16.383], [-5.488, 4.221, -15.983], [-1.303, 8.123, -15.867], [-5.882, 11.118, -15.778], [-0.289, 6.136, -15.538], [-7.19, 6.663, -15.328], [-4.635, 8.006, -14.665], [-5.142, 6.005, -14.859], [1.684, 6.417, -14.46], [1.253, 2.843, -14.474], [-0.983, 2.835, -14.328], [-2.711, 8.697, -14.113], [-5.871, 9.629, -13.887], [-3.184, 2.943, -13.952], [-1.205, 5.042, -13.87], [-3.296, 5.031, -14.337], [-4.55, 7.509, -10.968], [-7.585, 7.504, -10.984], [-1.521, 7.491, -10.952], [-1.511, 1.688, -10.956], [1.513, 4.204, -10.936], [-4.55, 4.217, -10.931], [-4.534, 10.023, -10.91], [-1.521, 4.201, -10.912], [-3.042, 2.937, -10.725], [-3.025, 8.763, -10.711], [-6.063, 8.77, -10.718], [0.002, 2.941, -10.7], [-4.552, 5.869, -10.072], [-1.518, 5.857, -10.061], [1.524, 5.856, -10.072], [-7.586, 5.874, -10.071], [-3.038, 5.876, -9.005], [0.007, 5.868, -9.008], [0.006, 0.069, -9.013], [-6.068, 5.889, -9.008], [-3.036, 2.915, -8.817], [-3.035, 8.73, -8.81], [-6.075, 8.732, -8.817], [0.008, 2.915, -8.806], [-4.553, 2.955, -7.797], [-1.519, 2.954, -7.799], [-4.555, 8.765, -7.798], [1.526, 2.957, -7.79], [-3.037, 5.769, -7.056], [0.002, 5.769, -7.056], [-6.074, 5.769, -7.057], [-6.073, 11.58, -7.058], [-1.518, 4.568, -6.947], [-4.555, 4.569, -6.945], [-4.556, 10.379, -6.946], [1.523, 4.572, -6.944], [-1.518, 1.35, -6.861], [-1.516, 7.158, -6.86], [-4.557, 7.16, -6.86], [-7.593, 7.159, -6.859], [-3.038, 5.971, -5.033], [0.001, 5.972, -5.032], [-6.075, 5.971, -5.033], [0.001, 0.164, -5.032], [-3.038, 8.578, -4.931], [-3.038, 2.77, -4.931], [-6.076, 8.578, -4.931], [0.0, 2.77, -4.931], [-1.519, 7.369, -4.864], [-1.519, 1.561, -4.864], [-4.557, 7.369, -4.864], [-7.596, 7.369, -4.864], [-3.038, 4.38, -4.054], [0.0, 4.38, -4.054], [-6.076, 4.38, -4.054], [-6.076, 10.188, -4.054], [-1.519, 4.423, -3.02], [1.519, 4.423, -3.02], [-4.557, 4.423, -3.02], [-4.557, 10.231, -3.02], [-1.519, 7.234, -2.931], [-1.519, 1.426, -2.931], [-4.557, 7.234, -2.931], [-7.596, 7.234, -2.931], [0.0, 7.276, -1.897], [0.0, 1.469, -1.897], [-3.038, 7.276, -1.897], [-6.076, 7.276, -1.897], [-1.519, 4.288, -1.087], [1.519, 4.288, -1.087], [-4.557, 4.288, -1.087], [-4.557, 10.096, -1.087], [0.0, 3.079, -1.02], [-6.076, 8.886, -1.02], [-3.038, 3.079, -1.02], [-3.038, 8.886, -1.02], [0.0, 5.69, -0.913], [-6.076, 11.498, -0.913], [-3.038, 5.69, -0.913], [-6.076, 5.69, -0.913], [-1.519, 4.504, 0.913], [1.519, 4.504, 0.913], [-4.557, 4.504, 0.913], [-4.557, 10.312, 0.913], [-1.519, 7.116, 1.02], [-1.519, 1.308, 1.02], [-4.557, 7.116, 1.02], [-7.596, 7.116, 1.02], [0.0, 5.907, 1.087], [0.0, 0.099, 1.087], [-3.038, 5.907, 1.087], [-6.076, 5.907, 1.087], [-1.519, 2.918, 1.897], [1.519, 2.918, 1.897], [-4.557, 2.918, 1.897], [-4.557, 8.726, 1.897], [0.0, 2.961, 2.931], [-6.076, 8.769, 2.931], [-3.038, 2.961, 2.931], [-3.038, 8.769, 2.931], [0.0, 5.772, 3.02], [-6.076, 11.58, 3.02], [-3.038, 5.772, 3.02], [-6.076, 5.772, 3.02], [1.519, 5.814, 4.054], [-7.596, 5.814, 4.054], [-1.519, 5.814, 4.054], [-4.557, 5.814, 4.054], [0.0, 2.826, 4.864], [-6.076, 8.634, 4.864], [-3.038, 2.826, 4.864], [-3.038, 8.634, 4.864], [-7.596, 7.424, 4.931], [-4.557, 7.424, 4.931], [-1.519, 1.616, 4.931], [-1.519, 7.424, 4.931], [1.509, 4.229, 5.05], [-4.576, 10.037, 5.042], [-1.517, 4.223, 5.04], [-4.555, 4.224, 5.033], [-3.036, 8.858, 6.839], [-6.093, 8.853, 6.872], [-3.034, 3.03, 6.87], [-0.014, 3.028, 6.899], [-6.088, 5.646, 6.935], [-3.039, 5.624, 6.944], [-0.014, 5.636, 6.988], [-6.095, 11.467, 7.006], [-4.571, 4.44, 7.028], [-4.573, 10.264, 7.037], [-1.524, 4.418, 7.043], [1.509, 4.438, 7.056], [-3.044, 7.258, 7.754], [-6.108, 7.247, 7.824], [0.012, 7.248, 7.841], [-0.004, 1.453, 7.915], [-4.549, 7.237, 8.793], [-1.543, 7.297, 8.824], [-7.581, 7.264, 8.911], [-1.55, 1.491, 8.932], [-4.541, 10.096, 8.96], [-4.576, 4.293, 8.971], [1.498, 4.342, 9.004], [-1.574, 4.337, 9.015], [-6.062, 10.081, 9.999], [-3.094, 4.453, 10.009], [-0.03, 4.342, 10.044], [-6.09, 4.323, 10.048], [-4.59, 7.258, 10.693], [-1.645, 7.186, 10.696], [-1.38, 1.247, 10.853], [-0.069, 6.047, 10.871], [-0.028, 2.713, 10.884], [-6.019, 8.514, 10.954], [-9.047, 5.861, 10.922], [-7.551, 7.224, 10.898], [-3.08, 8.492, 10.931], [-6.008, 5.941, 10.924], [-3.092, 5.986, 11.0], [-3.313, 2.968, 11.202], [-3.569, 2.587, 12.838], [-1.552, 1.846, 13.284], [-7.677, 7.456, 13.357], [-5.679, 7.921, 14.167], [-0.032, 3.168, 14.081], [-3.594, 4.329, 14.166], [-7.263, 5.462, 14.432], [1.526, 4.432, 14.931], [-4.998, 5.868, 14.786], [-1.457, 4.568, 14.95], [1.002, 6.553, 15.16], [-5.492, 9.709, 15.479], [-1.177, 6.638, 15.668], [-3.342, 6.71, 15.931], [-3.991, 3.023, 15.948], [-6.613, 6.882, 15.934], [-4.031, 8.67, 16.737], [-1.916, 3.346, 16.892], [-5.401, 4.159, 17.307], [-1.046, 1.196, 17.233], [-5.871, 10.842, 17.366], [-3.874, 5.61, 17.804], [-1.264, 6.496, 17.93], [-6.77, 5.52, 18.41], [-4.58, 7.536, 18.679], [-1.946, 8.427, 18.861], [-6.663, 7.623, 19.065], [-2.17, 4.7, 18.892], [0.639, 6.774, 18.926], [0.286, 1.877, 18.985], [-6.316, 9.803, 19.285], [1.052, 4.756, 17.092], [-3.064, 2.915, 19.824], [-0.422, 3.767, 19.958], [-4.32, 10.192, 20.26], [1.182, 5.181, 20.47], [-3.394, 8.114, 20.523], [-2.366, 6.076, 20.746], [-0.265, 0.774, 20.959], [-6.74, 7.537, 21.246], [-0.333, 6.367, 21.673], [-0.968, 2.659, 21.886], [1.644, 3.659, 22.103], [-3.12, 2.788, 22.078], [-7.666, 5.726, 22.094], [-4.823, 7.799, 22.21], [-2.219, 8.719, 22.317]]}}], "notes_on_the_results": {"notes": ["the search could add or remove atoms at the chemical potentials given, as if from a reservoir, and the interface energy includes what that gained; had the two crystals been their only source, with pure elements left over, the same cells would give 1.74 J/m², or less if those elements reacted in turn", "the valence edge is the highest level on the k-mesh, without spin–orbit coupling, so the gap and the hole barrier may be a little over this method's converged values"]}, "run_times": ["structure search with the learned potential PET-MAD, 3 runs (213 to 225 atoms): 822 to 1,116 s each on 16 vCPUs (AMD EPYC, Intel Xeon).", "r²SCAN relaxation, 3 runs (213 to 225 atoms): 372 to 905 s each on 16 vCPUs (Intel Xeon).", "r²SCAN single point (213 atoms): 1,543 s on 16 vCPUs (Intel Xeon).", "r²SCAN single point, 2 runs (213 to 225 atoms): 390 to 504 s each on 16 vCPUs (Intel Xeon)."]}